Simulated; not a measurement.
{"formula": "Sr2Bi2O2S3", "space_group": "C2/m", "property": "point defect", "of": {"defect": "F on S's site", "site": ["S", "4i", 0.3705, 0, 0.2865]}, "method": {"name": "HSE06 supercell at one k-point, with the atoms held where r²SCAN left them after a search in PBEsol, and corrected for its size", "program": "VASP 6.6.1, with our DFT code for the band gap and the permittivities, and pydefect 0.10.1 for the correction"}, "notes": ["Only the nearest neighbours are listed, so longer bonds may be left out.", "The remaining notes are on the crystal's structure and ground state.", "Without spin–orbit coupling, the gap in r²SCAN of a compound of Pb, Bi or Po can be far wider than the real one, as it is in PbTe and Bi₂Te₃.", "With spin–orbit coupling a gap in r²SCAN is usually too narrow, so it needn't be nearer the real one than the gap without."], "values": {"host_band_gap_eV": 2.08, "stable_charges": [1, -1], "transition_levels": [{"charges": "+1/-1", "above_valence_band_eV": 1.43, "below_conduction_band_eV": 0.65}]}, "structure": {"cell": {"a": 13.143, "b": 3.981, "c": 9.514, "beta": 124.19}, "sites": [["Sr", "4i", 0.0981, 0, 0.3913], ["Bi", "4i", 0.3079, 0, 0.8642], ["O", "4i", 0.313, 0, 0.6509], ["S", "2a", 0, 0, 0], ["S", "4i", 0.3705, 0, 0.2865]], "relaxed_in": "r²SCAN", "starting_structure": "a calculated one, made by putting other elements into a structure from the Materials Project or the Crystallography Open Database and relaxing it with the learned potential PET-OMat"}, "ground_state": {"method": "r²SCAN", "program": "our DFT code", "energy_above_hull_meV_per_atom": 0, "magnetic_order": "none"}, "notes_on_the_results": {"notes": ["Charges from +1 to −3 were calculated, in a supercell of 54 atoms whose images lie 10.0 Å apart. There, at one mean-value k-point, away from Γ, VASP relaxed 20 defect structures with PBEsol, and then, with r²SCAN, the best at each charge that the defect held. A relaxation stops, often at its first step in the second functional, once it is predicted to gain under 4 meV more in the first or 8 meV in the second, and that gain is counted. One that runs out of steps may have up to 50 meV left. The size correction (after Kumagai and Oba) uses a static permittivity of 12 to 109 by axis. Of two sites it is on the one that is lowest at a charge of +1, by 0.13 eV in PBEsol. Its other charges were started only there, and on another site its levels may differ.", "VASP then ran HSE06 on four of the defect's structures and on the perfect cell, with the atoms held. Those are the states that were stable in r²SCAN or might become so, and the hybrid hasn't tested any other charge. The valence-band top is the perfect cell's highest level, moved by r²SCAN's step from its k-point to the true top, and the gap of 2.1 eV is HSE06's by our DFT code. These values leave out spin–orbit coupling, which narrows the ground state's gap by 0.47 eV.", "As the Fermi level rises through the gap, the defect's charge goes from +1 to −1. (+1/−1) lies 1.43 eV above the valence-band top and 0.65 eV below the conduction-band bottom. It takes more than one electron at once (negative U), and there the charge 0 lies 0.14 eV higher.", "Counting from the valence-band top, the study from r²SCAN's energies, in the same gap, has (+1/−1) at 1.38 eV.", "At a charge of +1, it has 1 Bi at 2.46 Å, 2 Sr at 2.54 Å and 1 O at 2.91 Å, where S had 2 Bi at 2.78 Å and 4 Sr at 3.25 to 3.48 Å (of which 2 Sr are now 3.94 to 4.02 Å away and 1 Bi is now 3.91 Å away), and lies 1.2 Å off the site. At a charge of −1, it has 2 Sr at 2.41 to 2.47 Å and 1 Bi at 2.52 Å, where S had 2 Bi at 2.78 Å and 4 Sr at 3.25 to 3.48 Å (of which 2 Sr are now 3.97 to 4.00 Å away and 1 Bi is now 3.92 Å away), and lies 1.4 Å off the site."], "on_the_method": {"known_error": "Twenty donors' levels were 0.13 eV from measured ones on average, but the eight deeper than 0.1 eV were 0.3 off and the worst 1.2."}}, "run_times": {"this_property": ["Our DFT code, r²SCAN single point (9 atoms, 48 k-points): 7 s on 4 vCPUs (AMD EPYC).", "Our DFT code, HSE06 single point with band energies (9 atoms, 54 k-points, bands at 4 k-points): 1.7 min on 16 vCPUs (Intel Xeon).", "Our DFT code, r²SCAN single point with band energies (9 atoms, 108 k-points, bands at 4 k-points): 9 s on 4 vCPUs (Intel Xeon 6975P-C).", "Our DFT code, r²SCAN DFPT Γ-point phonons, permittivity and Born charges with their ground state (9 atoms, 81 k-points, further k-points of its own for the field's response): 54 s on 16 vCPUs (AMD EPYC).", "Our DFT code, r²SCAN DFPT Γ-point phonons with their ground state (9 atoms, 300 k-points): 41 s on 16 vCPUs (AMD EPYC).", "pydefect, finite-size charge corrections, 26 runs: 1 to 3 s each on 4 vCPUs, summing to 51 s.", "Its runs, timed or not, include those on the perfect crystal, and the semilocal search for the defect's structures."]}}